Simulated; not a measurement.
{"material": "amorphous SiO₂/largely crystalline HfO₂ with an oxide layer of 50% Bi and 50% Rb", "family": "dipole layers between amorphous silica and largely crystalline hafnia", "design": {"dopant": "Rb", "codopant": "Bi", "share": 50}, "added_cations_1e14_per_cm2": {"Bi": 3.63, "Rb": 3.63}, "method": "Learned potentials made this structure. NEP89 quenched the two films, and PET-MAD relaxed them, and then, with every mass set to 25 u, melted the middle of the stack at 5000 K, held it at 3200 K for 4.5 ps, cooled it to 1400 K in 9 ps and then to 100 K, and relaxed it. r²SCAN at 500 eV (PAW, Γ point, dipole correction) then relaxed it for up to 12 steps, towards 0.12 eV/Å. Atoms tagged 0 stayed where the potentials put them, and those tagged 2 moved as one body. The undoped stacks' and crystalline oxides' values were calculated beforehand in the DFT code, with the same PAW files. A threshold shift is the vacuum step of a blank, which is the same stack with a layer of HfO₂, less this stack's.", "check_against_measurements": "This method missed its check: for six elements, differences between mean shifts were 0.32 V off, where 0.25 was allowed and predicting no change gives 0.44. That supports a large change's direction, and not its size. The other quantities are unchecked. No measured shift was compared for Bi. No measured shift was compared for Rb.", "limits": "There is no silicon channel, gate metal or fixed charge, and the layer was put at the interface by hand. The potentials have no explicit long-range electrostatics. PET-MAD's energies favour large dipoles more than r²SCAN's do, so it probably exaggerates differences between layers. The slab's free faces can set its gap. The melt's height is fixed by an assumed volume for each oxide, which the added thickness mostly repeats.", "note": "This is one small glass. Its step scatters from glass to glass by 0.6 to 1.2 V, depending on the layer, so only the mean of many is a prediction. A state's shares are as the DFT code divides it among the atoms, and another division would give other shares.", "zero_of_the_shifts": "The blank only adds HfO₂ to HfO₂, which should shift nothing, yet its vacuum step lies 0.26 ± 0.05 V from that of the stack with no layer, for an unknown cause. So the zero of these shifts is unsure by about that much, and those from the blank were mostly more negative than the measured ones.", "threshold_shift_of_all_cells_V": {"mean": -1.422, "standard_error": 0.084, "cells": 125, "mean_from_the_stack_with_no_layer": -1.171}, "r2SCAN": {"vacuum_step_hafnia_less_silica_eV": -0.208, "slab_gap_eV": 3.23, "highest_filled_state_shares": {"Si": 0.0, "O": 0.92, "Hf": 0.04, "Rb": 0.0, "Bi": 0.04}, "lowest_empty_state_shares": {"Si": 0.01, "O": 0.42, "Hf": 0.13, "Rb": 0.05, "Bi": 0.39}, "threshold_shift_V": -1.934, "largest_force_left_eV_per_angstrom": 0.114, "dopants": {"Bi": {"effective_coordination_number": 3.8, "oxygen_bond_angstrom": 2.204, "share_of_its_oxygens_on_Si": 0.31, "share_of_its_oxygens_on_Hf": 0.69}, "Rb": {"effective_coordination_number": 6.17, "oxygen_bond_angstrom": 2.957, "share_of_its_oxygens_on_Si": 0.96, "share_of_its_oxygens_on_Hf": 0.12}}, "Si_O_Si_bridges": 42, "oxygens_on_one_Si": 12, "O_O_bonds": 0}, "structure_from_the_learned_potentials": {"cell_angstrom": [10.5, 10.5, 30.0], "elements": "Si Si O O O Si O Si Si O O Si O O Si O O O O O O Si O O Si Si Si Si O O O Si O O O O Si O Si O O O O O Si O O O Si O O Si O Si O O Si O O O Si O Si O O O O O Si O Si O Hf O Hf O O O O O O O O O Hf Hf Hf Hf O O O O O O O Hf Hf Hf O O O O O Hf Hf O O O O Hf O Hf O O O Hf O Hf Hf O Hf O O Hf O O O O Hf Hf Hf O Hf O O O O O Hf O Hf O O O Rb O O O Rb O Bi Bi O O O Rb Bi Bi O Rb", "tags": "1101001110111000010010110100001001100010000000110111110001011111001110111111111111212121212221121122212222212222121221221212122121211121211112221111111111111111", "positions_angstrom": [[10.35, 4.408, 16.274], [5.639, 7.484, 9.756], [6.332, 1.3, 5.472], [1.021, 6.006, 12.732], [5.314, 8.679, 8.68], [4.929, 1.329, 6.326], [1.544, 1.32, 13.95], [8.466, 5.105, 10.548], [0.146, 1.174, 13.063], [9.841, 3.925, 7.199], [5.511, 2.063, 10.937], [9.089, 9.065, 13.494], [1.583, 3.567, 11.689], [1.359, 10.039, 5.719], [8.41, 9.022, 7.666], [3.289, 8.158, 5.899], [5.456, 6.79, 6.695], [10.069, 5.344, 14.962], [3.045, 9.826, 7.912], [9.927, 9.384, 7.237], [4.417, 6.573, 10.293], [8.284, 3.799, 7.661], [2.852, 1.936, 10.141], [10.326, 10.076, 13.446], [10.483, 0.13, 6.364], [0.32, 6.53, 14.132], [7.74, 1.018, 6.246], [6.879, 6.454, 7.39], [4.402, 2.863, 6.406], [0.426, 1.409, 7.234], [0.608, 1.172, 11.406], [3.821, 6.833, 6.678], [3.861, 0.31, 5.636], [3.928, 0.943, 15.132], [2.783, 9.414, 13.888], [8.003, 7.577, 7.061], [0.567, 2.962, 7.625], [3.082, 6.84, 8.156], [1.371, 2.378, 10.586], [7.867, 2.301, 7.233], [8.279, 9.181, 9.258], [9.19, 0.723, 5.493], [6.716, 6.516, 9.009], [3.444, 5.372, 6.052], [4.472, 10.071, 8.685], [1.948, 3.514, 7.051], [8.796, 9.74, 17.193], [4.212, 10.321, 10.242], [2.856, 9.693, 6.282], [0.131, 5.164, 17.72], [7.461, 4.834, 11.7], [3.343, 5.777, 9.35], [6.483, 8.108, 10.971], [7.588, 10.02, 16.155], [8.104, 3.951, 9.253], [0.556, 2.949, 9.244], [3.469, 4.04, 7.001], [8.777, 6.8, 10.381], [7.447, 10.14, 7.028], [9.609, 7.536, 13.703], [2.983, 0.519, 13.877], [9.409, 2.082, 13.285], [1.0, 5.041, 11.412], [10.034, 4.784, 10.856], [3.98, 4.497, 8.506], [5.157, 0.792, 7.86], [2.01, 5.672, 10.261], [8.572, 9.078, 11.924], [4.155, 1.324, 10.979], [7.414, 4.981, 6.965], [8.084, 8.231, 10.63], [1.32, 7.27, 15.116], [7.678, 6.349, 20.348], [9.366, 7.916, 20.839], [7.762, 1.402, 20.439], [5.448, 1.967, 17.812], [7.298, 10.209, 19.551], [2.799, 1.621, 17.788], [7.662, 7.728, 18.823], [4.413, 10.312, 19.117], [5.957, 5.513, 20.831], [9.427, 2.73, 20.84], [2.407, 9.579, 24.519], [0.703, 10.389, 18.746], [2.405, 2.895, 22.994], [7.096, 2.689, 16.978], [5.904, 8.144, 22.999], [9.355, 9.203, 19.128], [4.155, 6.741, 22.513], [5.862, 2.182, 20.82], [9.406, 9.576, 24.524], [7.654, 9.263, 22.707], [2.404, 1.519, 24.466], [9.507, 0.176, 20.547], [4.545, 4.816, 18.861], [4.157, 0.23, 24.091], [2.411, 9.143, 19.153], [9.334, 3.952, 18.955], [2.405, 6.77, 24.469], [0.655, 9.263, 22.704], [0.658, 6.742, 22.512], [6.114, 9.551, 16.848], [0.655, 4.013, 22.701], [5.905, 2.896, 22.994], [7.656, 0.229, 24.092], [2.403, 4.328, 24.52], [7.653, 6.743, 22.513], [6.142, 4.166, 16.055], [4.154, 1.492, 22.51], [7.656, 5.479, 24.092], [0.658, 1.491, 22.508], [9.405, 2.895, 22.993], [7.611, 4.973, 18.751], [5.906, 4.324, 24.523], [5.853, 8.04, 20.858], [4.155, 5.479, 24.094], [7.656, 1.491, 22.509], [5.959, 8.851, 19.032], [0.656, 5.479, 24.091], [9.406, 6.766, 24.466], [0.691, 1.333, 20.338], [4.156, 4.013, 22.706], [2.424, 7.904, 20.862], [9.405, 8.145, 22.998], [2.406, 0.123, 20.583], [4.158, 9.266, 22.702], [9.405, 1.515, 24.462], [8.061, 2.313, 18.705], [2.406, 8.146, 22.996], [3.997, 1.468, 20.386], [0.656, 0.23, 24.09], [2.881, 9.374, 17.062], [4.219, 6.337, 20.405], [0.637, 7.955, 18.907], [5.905, 9.573, 24.528], [2.27, 5.504, 19.957], [9.406, 4.326, 24.521], [2.448, 2.655, 20.79], [4.343, 0.559, 17.033], [9.58, 5.382, 20.389], [0.673, 6.654, 20.415], [5.906, 1.513, 24.461], [7.656, 4.013, 22.704], [5.902, 6.764, 24.469], [1.819, 8.847, 11.273], [3.66, 0.962, 12.486], [3.465, 5.814, 16.606], [7.952, 9.328, 14.652], [7.325, 5.94, 14.041], [0.388, 2.518, 18.682], [3.218, 7.956, 15.476], [5.562, 5.762, 17.295], [7.352, 1.102, 15.829], [1.11, 3.426, 16.043], [9.013, 3.573, 16.677], [6.647, 2.595, 13.312], [0.881, 1.392, 16.893], [2.549, 4.393, 18.004], [4.194, 7.674, 18.857], [8.092, 1.459, 10.462]]}, "structure_after_r2SCAN": {"cell_angstrom": [10.5, 10.5, 30.0], "elements": "Si Si O O O Si O Si Si O O Si O O Si O O O O O O Si O O Si Si Si Si O O O Si O O O O Si O Si O O O O O Si O O O Si O O Si O Si O O Si O O O Si O Si O O O O O Si O Si O Hf O Hf O O O O O O O O O Hf Hf Hf Hf O O O O O O O Hf Hf Hf O O O O O Hf Hf O O O O Hf O Hf O O O Hf O Hf Hf O Hf O O Hf O O O O Hf Hf Hf O Hf O O O O O Hf O Hf O O O Rb O O O Rb O Bi Bi O O O Rb Bi Bi O Rb", "tags": "1101001110111000010010110100001001100010000000110111110001011111001110111111111111212121212221121122212222212222121221221212122121211121211112221111111111111111", "positions_angstrom": [[10.617, 4.409, 15.963], [5.65, 7.485, 9.764], [6.332, 1.3, 5.472], [1.212, 6.063, 12.578], [5.314, 8.679, 8.68], [4.929, 1.329, 6.326], [1.708, 1.349, 13.777], [8.48, 5.097, 10.527], [0.318, 1.166, 12.901], [9.841, 3.925, 7.199], [5.668, 2.106, 10.598], [9.267, 9.091, 13.324], [1.648, 3.554, 11.622], [1.359, 10.039, 5.719], [8.41, 9.022, 7.666], [3.289, 8.158, 5.899], [5.456, 6.79, 6.695], [10.28, 5.41, 14.73], [3.045, 9.826, 7.912], [9.927, 9.384, 7.237], [4.41, 6.585, 10.292], [8.284, 3.799, 7.661], [2.97, 2.065, 9.941], [10.516, 10.075, 13.287], [10.483, 0.13, 6.364], [0.525, 6.617, 13.961], [7.74, 1.018, 6.246], [6.879, 6.454, 7.39], [4.402, 2.863, 6.406], [0.426, 1.409, 7.234], [0.824, 1.108, 11.267], [3.821, 6.833, 6.678], [3.861, 0.31, 5.636], [4.137, 1.053, 14.874], [3.067, 9.54, 13.52], [8.003, 7.577, 7.061], [0.567, 2.962, 7.625], [3.082, 6.84, 8.156], [1.493, 2.386, 10.492], [7.867, 2.301, 7.233], [8.279, 9.181, 9.258], [9.19, 0.723, 5.493], [6.716, 6.516, 9.009], [3.444, 5.372, 6.052], [4.472, 10.071, 8.685], [1.948, 3.514, 7.051], [9.044, 9.864, 16.859], [4.208, 10.372, 10.227], [2.856, 9.693, 6.282], [0.425, 5.175, 17.396], [7.436, 4.892, 11.653], [3.356, 5.774, 9.334], [6.528, 8.08, 10.976], [7.793, 10.11, 15.876], [8.104, 3.951, 9.253], [0.556, 2.949, 9.244], [3.469, 4.04, 7.001], [8.815, 6.78, 10.306], [7.447, 10.14, 7.028], [9.788, 7.572, 13.51], [3.188, 0.64, 13.627], [9.559, 2.057, 13.06], [1.038, 5.017, 11.348], [10.036, 4.767, 10.895], [3.98, 4.497, 8.506], [5.157, 0.792, 7.86], [1.981, 5.628, 10.143], [8.693, 9.1, 11.794], [4.281, 1.454, 10.777], [7.414, 4.981, 6.965], [8.122, 8.205, 10.585], [1.532, 7.422, 14.883], [7.942, 6.412, 19.975], [9.651, 7.98, 20.449], [8.031, 1.445, 20.071], [5.688, 2.074, 17.514], [7.574, 10.249, 19.2], [3.066, 1.612, 17.526], [7.941, 7.768, 18.427], [4.714, 10.354, 18.776], [6.236, 5.551, 20.434], [9.701, 2.789, 20.46], [2.693, 9.64, 24.127], [0.974, 10.436, 18.38], [2.691, 2.956, 22.602], [7.342, 2.789, 16.658], [6.191, 8.204, 22.607], [9.64, 9.271, 18.771], [4.442, 6.801, 22.121], [6.145, 2.245, 20.442], [9.693, 9.636, 24.132], [7.941, 9.323, 22.315], [2.691, 1.579, 24.074], [9.79, 0.241, 20.174], [4.819, 4.892, 18.474], [4.444, 0.29, 23.699], [2.697, 9.198, 18.788], [9.601, 3.983, 18.621], [2.692, 6.83, 24.077], [0.942, 9.323, 22.312], [0.944, 6.802, 22.12], [6.342, 9.596, 16.537], [0.941, 4.073, 22.309], [6.192, 2.956, 22.602], [7.943, 0.289, 23.7], [2.689, 4.388, 24.128], [7.94, 6.803, 22.121], [6.395, 4.258, 15.71], [4.44, 1.552, 22.118], [7.942, 5.539, 23.7], [0.944, 1.551, 22.116], [9.692, 2.955, 22.601], [7.865, 5.019, 18.334], [6.193, 4.384, 24.131], [6.166, 8.059, 20.479], [4.441, 5.54, 23.702], [7.943, 1.551, 22.117], [6.244, 8.894, 18.675], [0.942, 5.539, 23.699], [9.692, 6.826, 24.074], [0.986, 1.387, 19.967], [4.442, 4.074, 22.314], [2.7, 7.955, 20.47], [9.692, 8.205, 22.606], [2.696, 0.189, 20.196], [4.445, 9.326, 22.31], [9.692, 1.575, 24.07], [8.309, 2.372, 18.357], [2.693, 8.206, 22.604], [4.283, 1.56, 19.968], [0.943, 0.29, 23.698], [3.196, 9.415, 16.703], [4.492, 6.382, 20.03], [0.923, 8.006, 18.518], [6.191, 9.634, 24.136], [2.535, 5.554, 19.554], [9.692, 4.386, 24.129], [2.73, 2.724, 20.405], [4.639, 0.625, 16.734], [9.838, 5.448, 20.012], [0.944, 6.706, 20.025], [6.193, 1.574, 24.069], [7.942, 4.074, 22.312], [6.189, 6.825, 24.077], [1.86, 8.785, 11.082], [3.836, 1.323, 12.324], [3.751, 5.943, 16.24], [8.094, 9.353, 14.417], [7.342, 6.234, 13.842], [0.655, 2.57, 18.32], [3.497, 8.008, 15.129], [5.897, 5.85, 16.983], [7.511, 1.175, 15.524], [1.39, 3.465, 15.675], [9.293, 3.559, 16.346], [6.552, 2.713, 13.121], [1.164, 1.42, 16.565], [2.833, 4.485, 17.6], [4.482, 7.725, 18.495], [8.273, 1.442, 10.454]]}, "run_times": ["melt and quench of 2 cells with the learned potential PET-MAD, 64 runs (160 atoms): 1,852 to 6,949 s each on 4 vCPUs (AMD EPYC, Intel Xeon).", "r²SCAN relaxation, 125 runs (160 atoms): 99 to 931 s each on 16 vCPUs (AMD EPYC, Intel Xeon).", "HSE06 single point, 3 runs (160 atoms): 389 to 431 s each on 16 vCPUs (AMD EPYC)."]}